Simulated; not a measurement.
{"formula": "ZrGeO4", "space_group": "I4_1/a", "property": "core-level shift in X-ray photoemission", "of": {"line": "Ge 3d", "reference": "germanium, in space group 227"}, "method": {"name": "r²SCAN without spin–orbit coupling, with a core electron taken out of one atom in a supercell of 96 atoms, and the valence electrons relaxed (ΔSCF). Our own script subtracts the reference crystal's result", "program": "VASP 6.6.1, with our DFT code and pydefect 0.10.1 for a charged supercell's images", "known_error": "In our tests on 16 lines of oxides with a gap, 11 shifts were 0.4 to 1.5 eV above the measured ones, by 1.1 on average, and the others, which were Ti's and those of the narrow-gap Bi₂O₂Se, were up to 0.8 below them."}, "notes": ["The hole leaves the supercell charged. The screening part includes a correction of +0.45 eV for its periodic images, with the electrons' permittivity of 4.4 to 4.6 that our DFT code gives in r²SCAN.", "Where Ge is bonded to oxygen or fluorine, as here, its line is less sure than usual. In our tests on oxides, a second code's shifts differed from VASP's by 0.3 to 0.5 eV.", "Counted from the valence band's top, as the known error's measurements of such crystals are too, a shift tells as much of that top as of the atom's charge. Counted from the Fermi level, as most spectra are, the line would lie higher by up to that top's real distance from the conduction band. The top is r²SCAN's, whose error differs between kinds of state, so a small shift between two crystals with unlike tops may be the functional's.", "The reference is counted from its valence band's top, so the shift is higher than it would be from its Fermi level, by up to its gap. The reference's hole is corrected for its periodic images, and that is subtracted with it.", "A positive shift is a higher binding energy than the reference's. The initial-state part is from the level's depth in the ground state, and the screening part is positive where the hole is screened less well than in the reference. Satellites, vibrations and surfaces are left out.", "The level's depth is from the crystal's own cell, and the screening part from two runs of the supercell with the same settings, with the hole and without. There the hole's atom is a species of its own, and the others may have softer PAW files.", "The reference was calculated at its measured structure.", "The remaining notes are on the crystal's structure and ground state.", "The gap in r²SCAN is typically 20 to 30% too narrow, by our tests."], "structure": {"origin_choice": 2, "cell": {"a": 4.872, "c": 10.595}, "sites": [["Zr", "4a", 0, 0.25, 0.125], ["Ge", "4b", 0, 0.25, 0.625], ["O", "16f", 0.172, 0.0166, 0.2935]], "relaxed_in": "r²SCAN", "starting_structure": "a measured one from the Crystallography Open Database"}, "values": {"binding_energy_from_the_valence_band_top_eV": 28.67, "binding_energy_shift_eV": -0.69, "initial_state_part_eV": -1.64, "screening_part_eV": 0.95, "counted_from": "the valence band's top", "reference_counted_from": "the valence band's top"}, "ground_state": {"method": "r²SCAN", "program": "our DFT code", "energy_above_hull_meV_per_atom": 0, "magnetic_order": "none"}, "run_times": {"this_property": ["Our DFT code, r²SCAN DFPT permittivity and Born charges with their ground state (12 atoms, 75 k-points, 75-point k-mesh for the density and further k-points of its own for the field's response): 5 s on 16 vCPUs (AMD EPYC).", "Our DFT code, r²SCAN DFPT permittivity and Born charges with their ground state (2 atoms, 9×9×9 k-mesh, 9×9×9 k-mesh for the density and further k-points of its own for the field's response): 6 s on 4 vCPUs (AMD EPYC).", "pydefect, image-charge correction, 2 runs: 2 to 3 s each on 4 vCPUs (AMD EPYC).", "Its runs, timed or not, include those on its reference."]}}